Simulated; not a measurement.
{"formula": "ZrNiGe", "space_group": "Pnma", "property": "orbital make-up of the electronic states", "method": {"name": "r²SCAN, with Löwdin's projections of the states", "program": "our DFT code", "known_error": "In our tests on 61 crystals, our DFT code and VASP agreed within 0.05 eV on a centre and 1 point on a share nine times in ten, but another choice of orbitals often changes a share by 10 to 60% of itself, and typically moves a centre by 0.1 eV, or by 0.3 for an early metal's d and 0.7 for a metal's p."}, "notes": ["Our DFT code projects the states on free atoms' orbitals, made orthogonal by Löwdin's method, and our own script averages over energy, so counts and shares are approximate.", "A shell's centre is the mean energy of the middle 80% of its filled states, over all its element's atoms, and its marks are the means around their 10% and 90% points. Its count includes its share of the bonds, so a formally empty shell has one too.", "Energies are from the Fermi level, and states are counted down to −12 eV, or −17 for Zr 4d, Ge 4s and Ge 4p. A shell may have gaps between its marks, so its centre is a mean and needn't be a level. Weight in a distant band can pull a mark far out, and the centre too.", "Densities of states are of both spins, and are converged to about 5%, except beside narrow peaks and in dips. Those at the Fermi level are averaged over about 0.1 eV, so beside a steep edge they take in its tail.", "The rest of the states lies in shells that aren't named, such as most elements' outer s, or in no orbital, as between the atoms. Most metals' empty p shells aren't projected on, so their neighbours' counts and shares take in part of that weight."], "structure": {"cell": {"a": 6.56, "b": 3.879, "c": 7.328}, "sites": [["Zr", "4c", 0.0165, 0.25, 0.1914], ["Ni", "4c", 0.1395, 0.25, 0.5625], ["Ge", "4c", 0.2676, 0.25, 0.8873]], "relaxed_in": "r²SCAN", "starting_structure": "a calculated one from the Materials Project"}, "values": {"filled_shells": {"Zr 4d": {"electrons_per_atom": 3.1, "centre_eV": -2.49, "lower_mark_eV": -6.7, "upper_mark_eV": -0.6}, "Ni 3d": {"electrons_per_atom": 8.9, "centre_eV": -2.22, "lower_mark_eV": -3.6, "upper_mark_eV": -1.0}, "Ge 4s": {"electrons_per_atom": 1.3, "centre_eV": -9.52, "lower_mark_eV": -10.5, "upper_mark_eV": -6.4}, "Ge 4p": {"electrons_per_atom": 3.2, "centre_eV": -3.48, "lower_mark_eV": -5.5, "upper_mark_eV": -1.1}}, "states_at_the_fermi_level_per_eV_per_atom": 0.17, "mean_states_per_eV_per_atom_in_ranges_from_the_fermi_level": {"−1.5 to 0 eV": 0.69, "−0.3 to 0 eV": 0.23, "0 to 0.3 eV": 0.48, "0 to 1.5 eV": 0.48}, "shares_at_the_fermi_level_percent": {"Zr 4d": 46, "Ni 3d": 39, "Ge 4p": 10, "the rest": 4}, "states_at_the_fermi_level_per_eV_per_atom_of_its_element": {"Zr 4d": 0.24, "Ni 3d": 0.2, "Ge 4s": 0.002, "Ge 4p": 0.054}}, "ground_state": {"method": "r²SCAN", "program": "our DFT code", "energy_above_hull_meV_per_atom": 33, "magnetic_order": "none"}, "notes_on_the_results": {"notes": ["Within 1.5 eV of the Fermi level the density of states, per eV and atom and averaged over about 0.1 eV, is highest (1.16) at the lower end of that range. Within 1.5 eV of the Fermi level it is lowest (0.15) at −0.05 eV.", "The remaining notes are on the crystal's structure and ground state.", "The crystal lies 33 meV per atom above another structure of this formula, one built by analogy with a form of ZrNiSn, in space group F-43m."]}, "run_times": {"this_property": ["Our DFT code, r²SCAN single point with density of states (12 atoms, 270 k-points, 1,530-point k-mesh for the density of states): 28 s on 16 vCPUs (AMD EPYC)."]}}